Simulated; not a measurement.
{"what": "the F 1s, Zr 3d, W 4f and O 1s XPS lines at a defect", "defect": "F in place of O", "place": "2.4 Å from the electrode's outer plane at interface 1", "stack": "orthorhombic Hf₀.₅Zr₀.₅O₂ between W(001) electrodes with 6.0 more O per nm²", "series": ["XPS lines: F in place of O, in a stack of orthorhombic Hf₀.₅Zr₀.₅O₂ between W(001) electrodes with 6.0 more O per nm², by its depth", "XPS lines: Impurities in place of O at interface 1, in a stack of orthorhombic Hf₀.₅Zr₀.₅O₂ between W(001) electrodes with 6.0 more O per nm², by the element", "XPS lines: F in place of O at the interface, for orthorhombic Hf₀.₅Zr₀.₅O₂ between electrodes, by the electrode"], "model": "The clean cell has 274 atoms and an area of 133 Å², with sides of 11.4 and 11.7 Å. It repeats the electrode and the oxide with no vacuum, so it's a shorted capacitor with two interfaces, whose outer planes of metal are 18.6 Å apart. The electrode is 6 atomic planes of bcc W(001). It's strained by +3.0% and −1.2% in the plane, to fit the oxide, which has r²SCAN's lattice. The oxide has 8 O atoms beyond its formula for each interface. Its interior is polarised across the layers, from interface 2 towards interface 1, and its planes of Hf and Zr alternate. From interface 1 to 2, its planes of 10 cations have 18, 20, 20, 20, 20, 20 and 18 O atoms before, between and after them. The learned potential PET-MAD annealed its faces from 2200 K, with springs that kept the electrode whole and the layers from mixing. r²SCAN took the lowest of 3 such stacks, tried 14 local disturbances on it (none of the last round lowered it by over 0.06 eV), and relaxed its atoms and period. It is one model, and a real interface has many structures. ", "method": "XPS binding energies by ΔSCF in VASP 6.6.1, with plane waves to 420 eV and PAW potentials, in the meta-GGA r²SCAN, the meta-GGA LAK and the GGA PBEsol, each self-consistent. A binding energy is the total energy with one core electron taken from one atom, less the ground state's, with the atoms held. The valence electrons relax about the hole. The hole is spherical and has no spin, and the other core electrons are frozen, so there are no multiplets, spin–orbit splittings, satellites or widths. The structures were relaxed beforehand in our DFT code's r²SCAN. The runs have the one k-point (¼, ¼, 0), 0.2 eV of Gaussian smearing and no spin. The electron goes to the Fermi level, so the cell stays neutral. The hole's periodic images are removed by this study's own model of a Gaussian charge between grounded plates, with the oxide's calculated optical permittivity. The metal's electrons screen the hole, partly on its own atom, whose gain is counted in the bands within about 1 eV of the Fermi level. Holes are made only in the metal and within about 5.5 Å of it, since in so small a cell a further one and its images can pull the oxide's conduction band down to the Fermi level. The defect has the lowest form that a search found near its site, from starts that were built by rule or proposed by learned potentials. It's named as it was built, and its bonds show what it became. Only a few of the added and near atoms have a hole. Most near ones were picked for a bond to an added atom or for the largest change of their potential in our DFT code, so they aren't typical. The Fermi level sets its charge. Its own images are removed by that model too, with the static permittivity and a charge that is fitted to the far atoms' levels. The PAW files are F, Hf_sv_GW, O, W_sv_GW and Zr_sv. Where mixing didn't settle, a run went on by direct minimisation, and any error from FEXCP is that first try's.", "known_errors": "Against measurements, this study's HSE06 values (r²SCAN's at metals) were off on average by 0.32 eV (28.4%) in 55 shifts of atoms at interfaces or defects (with the right sign in 50 of the 51 of 0.3 eV or more), 0.33 eV (12.1%) in 16 shifts between layers (with the right sign in 16 of the 16 of 0.3 eV or more) and 0.42 eV (42% of a typical shift of 1 eV) in 38 lines counted from another element's or from a metal's Fermi level. Our marks are 25% with nine right signs in ten for each of the first two groups, and 0.5 eV for the third. By those, the first misses. Without GeO₂'s values, whose miss led us to change Ge's PAW file, the first group was 0.29 eV (26.6%) off, and the first misses. 49 more measured values have no calculated one. A measured peak's assignment to a bonding is itself often inferred, and some were measured on another shell, as Ga's and Ge's 3d. Of the shifts in the first two groups, W's 3 were 0.08 eV (22%) off, too small; O's 12 were 0.50 eV (32.1%) off. As a test of the frozen core, HSE06's shifts between gas molecules were set against all-electron ΔSCF in PySCF: F 1s was, on average over 9 shifts, 0.05 eV (3%) off, mostly too large; Zr 3d was, in one shift, 0.09 eV (4%) too large; W 4f was, in one shift, 0.20 eV (5%) too large; O 1s was, on average over 15 shifts, 0.02 eV (1%) off. The oxide's binding energies include this model's interface dipole, and are probably too high: against 18 measurements, such stacks' barriers for electrons in our DFT code's HSE06 were 0.8 eV off on average (25%) with oxidised interfaces and 1.3 eV (42%) with stoichiometric ones, mostly too low. In r²SCAN, in two stacks on Ru, a 4 × 4 mesh of k-points lowered the metal's line by 0.12 to 0.13 eV, which can be most of a metal atom's shift, and six of the oxide's by up to 0.06 eV (6% of a shift of 1 eV). In four stacks, twice the area moved eight of the oxide's lines by −0.07 to +0.12 eV. It raised most those whose hole draws part of an electron into the oxide, as happens where the barrier is low. ", "notes": ["No value is given where the hole and its periodic images pull an empty level of the oxide down to the Fermi level, and so draw electrons from the metal, which sudden photoemission need not do. That is so in r²SCAN, LAK and PBEsol for Zr212 in the clean stack.", "A hole within 3.5 Å of the metal can take much of an electron from it. Its value is then that of this well-screened state, which lies up to about 1 eV under the poorly screened one, may hold only part of the line's intensity, and doesn't count in a mean line. That is so in r²SCAN, LAK and PBEsol for Zr94 in the clean stack, Zr96 in the clean stack, Zr95 in the clean stack and Zr95 with the defect."], "conventions": "A shift is positive where the binding energy is higher, and counts from a layer's mean line in the clean stack: Zr 3d and O 1s from that of the orthorhombic Hf₀.₅Zr₀.₅O₂ and W 4f from that of the electrode. A mean line is that of the layer's regular inner atoms, with their mean initial state and the mean screening of up to three of them. In the oxide they are those 3 to 5.5 Å from the metal, which screens them more than it would a thick film, and so unevenly that this zero is uncertain by a few tenths of an eV. A shift's initial-state part is that of the core's Kohn–Sham level in the ground state, and its final-state part is the rest, which comes from how the hole is screened. Each binding energy is calculated as a difference from the same line in a gas, and put on an absolute scale by the measured F 1s at 694.23 eV in HF (as given in Huang, J. Chem. Theory Comput., 20, 7990, 2024), W 4f₇/₂ at 37.92 eV in W(CO)₆ (as given in Chen, Lawrence Berkeley Laboratory preprint LBL-11443, 1980) and O 1s at 539.9 eV in H₂O (as given in Huang, J. Chem. Theory Comput., 20, 7990, 2024). A shift uses no measured value. Bader charges are our DFT code's, in r²SCAN, without the hole. Atoms keep their numbers in the clean stack. A depth counts from the plane that divides two layers, which an interface's own atoms can lie on either side of. Added atoms follow the last. A change is an atom's binding energy with the defect, less its own in the clean stack. Places in Å count from the defect's centre, with z across the layers.", "mean_lines_of_the_clean_stack": [{"line": "W 4f", "layer": "electrode", "inner_atoms": 26, "of_which_a_hole_counts_in_the_mean": 1, "shift_eV": "the zero", "W 4f₇/₂ binding energy from the Fermi level, eV": {"r²SCAN": 30.98, "LAK": 31.03, "PBEsol": 31.05}, "standard_deviation_of_their_initial_state_shifts_in_PBEsol_eV": 0.02}, {"line": "Zr 3d", "layer": "orthorhombic Hf₀.₅Zr₀.₅O₂", "inner_atoms": 5, "of_which_a_hole_counts_in_the_mean": 0, "shift_eV": "the zero", "standard_deviation_of_their_initial_state_shifts_in_PBEsol_eV": 0.2}, {"line": "O 1s", "layer": "orthorhombic Hf₀.₅Zr₀.₅O₂", "inner_atoms": 40, "of_which_a_hole_counts_in_the_mean": 3, "shift_eV": "the zero", "O 1s binding energy from the Fermi level, eV": {"r²SCAN": 530.7, "LAK": 530.65, "PBEsol": 530.83}, "standard_deviation_of_their_initial_state_shifts_in_PBEsol_eV": 0.27, "part of the line that is screening by the other layers, in the continuum model, eV": -0.27}], "the_same_atoms_in_the_clean_stack": [{"atom": "Zr95", "place": "2.7 Å into the orthorhombic Hf₀.₅Zr₀.₅O₂ from the electrode's outer plane at interface 1", "bonds_angstrom": {"O83": 2.05, "O261": 2.102, "O259": 2.116, "O115": 2.182, "O103": 2.3, "O85": 2.315, "O108": 2.333}, "bader_charge": 2.53, "Zr 3d binding energy from the Fermi level, less that of gaseous ZrF₄ from the vacuum, eV": {"r²SCAN": -9.83, "LAK": -9.76, "PBEsol": -9.72}, "its_gain_of_electrons_with_the_hole_in_r²SCAN": 0.64}, {"atom": "W67", "place": "0.3 Å outside the electrode's outer plane at interface 1", "bonds_angstrom": {"O83": 2.126, "O265": 2.158, "O85": 2.16, "W55": 2.708, "W56": 2.835, "W62": 2.928, "W71": 3.028, "W77": 3.045, "W53": 3.078, "W41": 3.371}, "bader_charge": 1.04, "W 4f shift, eV": {"r²SCAN": 0.58, "LAK": 0.57, "PBEsol": 0.58}, "parts_of_PBEsol's_shift_eV": {"initial_state": 0.82, "final_state": -0.24}, "W 4f₇/₂ binding energy from the Fermi level, eV": {"r²SCAN": 31.56, "LAK": 31.61, "PBEsol": 31.63}}, {"atom": "O85", "place": "1.7 Å into the orthorhombic Hf₀.₅Zr₀.₅O₂ from the electrode's outer plane at interface 1", "bonds_angstrom": {"Zr96": 1.985, "W67": 2.16, "Zr95": 2.315, "W74": 2.64}, "bader_charge": -1.28, "O 1s shift, eV": {"r²SCAN": -0.73, "LAK": -0.78, "PBEsol": -0.63}, "parts_of_PBEsol's_shift_eV": {"initial_state": -0.04, "final_state": -0.59}, "O 1s binding energy from the Fermi level, eV": {"r²SCAN": 529.97, "LAK": 529.87, "PBEsol": 530.2}, "its_gain_of_electrons_with_the_hole_in_r²SCAN": -0.02}], "with_the_defect": [{"place": "2.4 Å into the orthorhombic Hf₀.₅Zr₀.₅O₂ from the electrode's outer plane at interface 1", "new_bonds_angstrom": {"Zr94–F275": 2.05, "Zr95–F275": 2.13}, "atoms_with_a_hole": [{"atom": "F275", "which": "added", "place": "2.4 Å into the orthorhombic Hf₀.₅Zr₀.₅O₂ from the electrode's outer plane at interface 1", "bonds_angstrom": {"Zr94": 2.053, "Zr95": 2.13}, "bond_angles_degrees": [133], "bader_charge": -0.79, "F 1s binding energy from the Fermi level, eV": {"r²SCAN": 685.61, "LAK": 685.72, "PBEsol": 685.5}, "its_gain_of_electrons_with_the_hole_in_r²SCAN": 0.0}, {"atom": "Zr95", "which": "bonded to the added F", "place": "2.8 Å into the orthorhombic Hf₀.₅Zr₀.₅O₂ from the electrode's outer plane at interface 1", "bonds_angstrom": {"O261": 2.071, "O259": 2.092, "F275": 2.13, "O115": 2.165, "O108": 2.194, "O85": 2.2, "O103": 2.252}, "bader_charge": 2.58, "Zr 3d binding energy from the Fermi level, less that of gaseous ZrF₄ from the vacuum, eV": {"r²SCAN": -9.69, "LAK": -9.61, "PBEsol": -9.59}, "its_gain_of_electrons_with_the_hole_in_r²SCAN": 0.81, "change_eV": {"r²SCAN": 0.14, "LAK": 0.14, "PBEsol": 0.13}, "parts_of_PBEsol's_change_eV": {"initial_state": 0.24, "final_state": -0.11}}, {"atom": "W67", "which": "2.8 Å from the defect's centre", "place": "in the electrode's outer plane at interface 1", "bonds_angstrom": {"O265": 2.078, "O85": 2.087, "W53": 2.664, "W62": 2.733, "W55": 2.837, "W56": 2.875, "W77": 3.187, "W41": 3.217, "W71": 3.471}, "bader_charge": 0.78, "W 4f shift, eV": {"r²SCAN": 0.46, "LAK": 0.46, "PBEsol": 0.44}, "parts_of_PBEsol's_shift_eV": {"initial_state": 0.7, "final_state": -0.26}, "W 4f₇/₂ binding energy from the Fermi level, eV": {"r²SCAN": 31.44, "LAK": 31.49, "PBEsol": 31.49}, "change_eV": {"r²SCAN": -0.12, "LAK": -0.12, "PBEsol": -0.14}, "parts_of_PBEsol's_change_eV": {"initial_state": -0.12, "final_state": -0.02}}, {"atom": "O85", "which": "2.4 Å from the defect's centre", "place": "1.8 Å into the orthorhombic Hf₀.₅Zr₀.₅O₂ from the electrode's outer plane at interface 1", "bonds_angstrom": {"Zr96": 2.021, "W67": 2.087, "Zr95": 2.2}, "bond_angles_degrees": [111, 113, 135], "bader_charge": -1.29, "O 1s shift, eV": {"r²SCAN": -0.42, "LAK": -0.44, "PBEsol": -0.38}, "parts_of_PBEsol's_shift_eV": {"initial_state": 0.21, "final_state": -0.59}, "O 1s binding energy from the Fermi level, eV": {"r²SCAN": 530.28, "LAK": 530.21, "PBEsol": 530.45}, "its_gain_of_electrons_with_the_hole_in_r²SCAN": -0.03, "change_eV": {"r²SCAN": 0.31, "LAK": 0.33, "PBEsol": 0.25}, "parts_of_PBEsol's_change_eV": {"initial_state": 0.25, "final_state": 0.0}}], "near_atoms_angstrom": {"F275": [0.0, 0.0, 0.0], "Zr94": [-1.31, -1.34, 0.84], "Zr95": [2.04, 0.46, 0.4], "O85": [1.0, 2.16, -0.53], "O114": [-0.19, -0.73, 2.5], "O84": [-0.47, -2.56, -0.58], "O261": [2.31, -1.25, -0.74], "O100": [-2.05, 0.72, 1.68], "W67": [-0.06, 1.62, -2.25], "O265": [-1.55, 2.17, -0.9], "O115": [1.38, 1.57, 2.13], "O262": [-2.71, -1.07, -0.67], "O103": [2.34, -1.32, 1.75], "Hf124": [-0.44, 1.28, 3.02], "W71": [-1.96, -1.28, -2.46], "W77": [2.54, -0.21, -2.46], "O106": [-0.77, 3.16, 1.68]}, "PBEsol's initial-state changes of the near atoms' lines, with no hole, eV": {"Zr94 3d": 0.11, "Zr95 3d": 0.24, "O85 1s": 0.25, "O114 1s": 0.0, "O84 1s": -0.08, "O261 1s": 0.14, "O100 1s": 0.05, "W67 4f": -0.12, "O265 1s": 0.06, "O115 1s": 0.01, "O262 1s": -0.04, "O103 1s": 0.13, "Hf124 4f": 0.02, "W71 4f": -0.11, "W77 4f": 0.01, "O106 1s": 0.06}}], "agreement_of_the_functionals_on_the_changes": {"margin": 0.1, "all methods": {"on_each_atom's_sign": {"agree": 3, "disagree": 0}, "on_each_pair's_order": {"agree": 3, "disagree": 0}}, "LAK against r²SCAN": {"on_each_atom's_sign": {"agree": 3, "disagree": 0}, "on_each_pair's_order": {"agree": 3, "disagree": 0}, "mean_difference": 0.00667, "mean_absolute_difference_as_percent_of_the_mean_size": 3.5, "mean_absolute_difference_in_changes_between_atoms_as_percent_of_their_mean_size": 4.7}, "PBEsol against r²SCAN": {"on_each_atom's_sign": {"agree": 3, "disagree": 0}, "on_each_pair's_order": {"agree": 3, "disagree": 0}, "mean_difference": -0.03, "mean_absolute_difference_as_percent_of_the_mean_size": 15.8, "mean_absolute_difference_in_changes_between_atoms_as_percent_of_their_mean_size": 11.6}}, "median minutes for one hole on 32 CPUs, with each functional starting from the last one's orbitals": {"PBEsol": 17.0, "r²SCAN": 14.4, "LAK": 16.5}, "run_times": ["single points of the ground state in VASP, in PBEsol, then r²SCAN, then LAK, 2 runs (274 atoms): 2,320 to 2,642 s each on 32 vCPUs (AMD EPYC, Intel Xeon).", "single points with a core hole in VASP, in PBEsol, then r²SCAN, then LAK, 14 runs (274 atoms): 1,632 to 7,012 s each on 32 vCPUs (AMD EPYC, Intel Xeon)."]}